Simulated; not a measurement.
{"series": "on α-cristobalite SiO₂(101) with 4.9 single silanols per nm²: first a precursor of Al binds at O–H and loses Me as CH₄; and in this step the radical H takes a hydrogen from the grafted group's Me", "what_changes": "the rest of the precursor", "about": "These values are gathered from the members' own records, and the series may have further members that aren't given here. A pair of members is compared in the methods that have both. The methods disagree on it if two put it in opposite orders, each by more than any stated margin, and it's otherwise too close to tell if one is within that margin. Signs are counted likewise. A percentage is null where the mean size is within the margin. Agreement between methods doesn't show that they're right.", "quantities": [{"quantity": "the barrier from the lowest earlier minimum on the surface to the saddle, in eV", "methods_and_checks": ["Plane-wave PAW DFT on slabs in the DFT code, with no zero-point terms. A learned potential proposed the structures, r²SCAN+rVV10 converged them, and any other method is a single point on those. This sort of step hasn't been checked against measurements. Where 17 of our saddles' energies from the gas were set against experiments, mostly for small molecules on silicon and metals, r²SCAN+rVV10 was off by 0.38 eV on average (70% of their mean size), and too low in 16. On the same structures the error was 0.30 eV (55%) in rev-vdW-DF2, 0.28 eV (51%) in RPBE. RPBE has no dispersion term, so can put a state that dispersion binds, as it does a large adsorbed molecule, far too high. The methods' agreement is therefore also counted without it."], "members": [{"member": "AlMe₂(OiPr) monomer", "note": "Its radical was aimed by rule, with no wider search.", "r²SCAN+rVV10": 0.17, "HSE06-D3(BJ)": 0.27, "rev-vdW-DF2": 0.11, "RPBE": 0.15}, {"member": "AlMe₃ monomer", "note": "Its radical was aimed by rule, with no wider search.", "r²SCAN+rVV10": 0.19, "HSE06-D3(BJ)": 0.28, "rev-vdW-DF2": 0.14, "RPBE": 0.16}]}, {"quantity": "the largest rise on the whole way from the reactants to the products, any desorption included, in eV", "methods_and_checks": ["Plane-wave PAW DFT on slabs in the DFT code, with no zero-point terms. A learned potential proposed the structures, r²SCAN+rVV10 converged them, and any other method is a single point on those. This sort of step hasn't been checked against measurements. Where 17 of our saddles' energies from the gas were set against experiments, mostly for small molecules on silicon and metals, r²SCAN+rVV10 was off by 0.38 eV on average (70% of their mean size), and too low in 16. On the same structures the error was 0.30 eV (55%) in rev-vdW-DF2, 0.28 eV (51%) in RPBE. RPBE has no dispersion term, so can put a state that dispersion binds, as it does a large adsorbed molecule, far too high. The methods' agreement is therefore also counted without it."], "members": [{"member": "AlMe₂(OiPr) monomer", "note": "Its radical was aimed by rule, with no wider search.", "r²SCAN+rVV10": 0.17, "HSE06-D3(BJ)": 0.27, "rev-vdW-DF2": 0.11, "RPBE": 0.23, "ωB97M-V": 0.39}, {"member": "AlMe₃ monomer", "note": "Its radical was aimed by rule, with no wider search.", "r²SCAN+rVV10": 0.19, "HSE06-D3(BJ)": 0.28, "rev-vdW-DF2": 0.14, "RPBE": 0.22, "ωB97M-V": 0.4}], "agreement": {"margin": 0.03, "all methods but RPBE": {"on_each_member's_sign": {"agree": 2, "disagree": 0}, "on_each_pair's_order": {"agree": 0, "disagree": 0, "too_close_to_tell": 1}}, "all methods": {"on_each_member's_sign": {"agree": 2, "disagree": 0}, "on_each_pair's_order": {"agree": 0, "disagree": 0, "too_close_to_tell": 1}}, "HSE06-D3(BJ) against r²SCAN+rVV10": {"on_each_member's_sign": {"agree": 2, "disagree": 0}, "on_each_pair's_order": {"agree": 0, "disagree": 0, "too_close_to_tell": 1}, "mean_difference": 0.095, "mean_absolute_difference_as_percent_of_the_mean_size": 52.8, "mean_absolute_difference_in_changes_between_members_as_percent_of_their_mean_size": null}, "rev-vdW-DF2 against r²SCAN+rVV10": {"on_each_member's_sign": {"agree": 2, "disagree": 0}, "on_each_pair's_order": {"agree": 0, "disagree": 0, "too_close_to_tell": 1}, "mean_difference": -0.055, "mean_absolute_difference_as_percent_of_the_mean_size": 30.6, "mean_absolute_difference_in_changes_between_members_as_percent_of_their_mean_size": null}, "ωB97M-V against r²SCAN+rVV10": {"on_each_member's_sign": {"agree": 2, "disagree": 0}, "on_each_pair's_order": {"agree": 0, "disagree": 0, "too_close_to_tell": 1}, "mean_difference": 0.215, "mean_absolute_difference_as_percent_of_the_mean_size": 119.4, "mean_absolute_difference_in_changes_between_members_as_percent_of_their_mean_size": null}, "RPBE against r²SCAN+rVV10": {"on_each_member's_sign": {"agree": 2, "disagree": 0}, "on_each_pair's_order": {"agree": 0, "disagree": 0, "too_close_to_tell": 1}, "mean_difference": 0.045, "mean_absolute_difference_as_percent_of_the_mean_size": 25.0, "mean_absolute_difference_in_changes_between_members_as_percent_of_their_mean_size": null}}}, {"quantity": "the saddle's energy from the gas, in eV", "methods_and_checks": ["Plane-wave PAW DFT on slabs in the DFT code, with no zero-point terms. A learned potential proposed the structures, r²SCAN+rVV10 converged them, and any other method is a single point on those. This sort of step hasn't been checked against measurements. Where 17 of our saddles' energies from the gas were set against experiments, mostly for small molecules on silicon and metals, r²SCAN+rVV10 was off by 0.38 eV on average (70% of their mean size), and too low in 16. On the same structures the error was 0.30 eV (55%) in rev-vdW-DF2, 0.28 eV (51%) in RPBE. RPBE has no dispersion term, so can put a state that dispersion binds, as it does a large adsorbed molecule, far too high. The methods' agreement is therefore also counted without it."], "members": [{"member": "AlMe₂(OiPr) monomer", "note": "Its radical was aimed by rule, with no wider search.", "r²SCAN+rVV10": 0.07, "HSE06-D3(BJ)": 0.24, "rev-vdW-DF2": 0.02, "RPBE": 0.23, "ωB97M-V": 0.39}, {"member": "AlMe₃ monomer", "note": "Its radical was aimed by rule, with no wider search.", "r²SCAN+rVV10": 0.1, "HSE06-D3(BJ)": 0.26, "rev-vdW-DF2": 0.03, "RPBE": 0.22, "ωB97M-V": 0.4}], "agreement": {"margin": 0.03, "all methods but RPBE": {"on_each_member's_sign": {"agree": 0, "disagree": 0, "too_close_to_tell": 2}, "on_each_pair's_order": {"agree": 0, "disagree": 0, "too_close_to_tell": 1}}, "all methods": {"on_each_member's_sign": {"agree": 0, "disagree": 0, "too_close_to_tell": 2}, "on_each_pair's_order": {"agree": 0, "disagree": 0, "too_close_to_tell": 1}}, "HSE06-D3(BJ) against r²SCAN+rVV10": {"on_each_member's_sign": {"agree": 2, "disagree": 0}, "on_each_pair's_order": {"agree": 0, "disagree": 0, "too_close_to_tell": 1}, "mean_difference": 0.165, "mean_absolute_difference_as_percent_of_the_mean_size": 194.1, "mean_absolute_difference_in_changes_between_members_as_percent_of_their_mean_size": null}, "rev-vdW-DF2 against r²SCAN+rVV10": {"on_each_member's_sign": {"agree": 0, "disagree": 0, "too_close_to_tell": 2}, "on_each_pair's_order": {"agree": 0, "disagree": 0, "too_close_to_tell": 1}, "mean_difference": -0.06, "mean_absolute_difference_as_percent_of_the_mean_size": 70.6, "mean_absolute_difference_in_changes_between_members_as_percent_of_their_mean_size": null}, "ωB97M-V against r²SCAN+rVV10": {"on_each_member's_sign": {"agree": 2, "disagree": 0}, "on_each_pair's_order": {"agree": 0, "disagree": 0, "too_close_to_tell": 1}, "mean_difference": 0.31, "mean_absolute_difference_as_percent_of_the_mean_size": 364.7, "mean_absolute_difference_in_changes_between_members_as_percent_of_their_mean_size": null}, "RPBE against r²SCAN+rVV10": {"on_each_member's_sign": {"agree": 2, "disagree": 0}, "on_each_pair's_order": {"agree": 0, "disagree": 0, "too_close_to_tell": 1}, "mean_difference": 0.14, "mean_absolute_difference_as_percent_of_the_mean_size": 164.7, "mean_absolute_difference_in_changes_between_members_as_percent_of_their_mean_size": null}}}, {"quantity": "the adsorption energy, in eV", "methods_and_checks": ["Plane-wave PAW DFT on slabs in the DFT code, with no zero-point terms. A learned potential proposed the structures, r²SCAN+rVV10 converged them, and any other method is a single point on those. This sort of step hasn't been checked against measurements. Where 17 of our saddles' energies from the gas were set against experiments, mostly for small molecules on silicon and metals, r²SCAN+rVV10 was off by 0.38 eV on average (70% of their mean size), and too low in 16. On the same structures the error was 0.30 eV (55%) in rev-vdW-DF2, 0.28 eV (51%) in RPBE. RPBE has no dispersion term, so can put a state that dispersion binds, as it does a large adsorbed molecule, far too high. The methods' agreement is therefore also counted without it."], "members": [{"member": "AlMe₂(OiPr) monomer", "note": "Its radical was aimed by rule, with no wider search.", "r²SCAN+rVV10": -0.09, "HSE06-D3(BJ)": -0.03, "rev-vdW-DF2": -0.08, "RPBE": 0.08, "ωB97M-V": 0.06}, {"member": "AlMe₃ monomer", "note": "Its radical was aimed by rule, with no wider search.", "r²SCAN+rVV10": -0.09, "HSE06-D3(BJ)": -0.01, "rev-vdW-DF2": -0.11, "RPBE": 0.06, "ωB97M-V": 0.07}], "agreement": {"margin": 0.03, "all methods but RPBE": {"on_each_member's_sign": {"agree": 0, "disagree": 2}, "on_each_pair's_order": {"agree": 0, "disagree": 0, "too_close_to_tell": 1}}, "all methods": {"on_each_member's_sign": {"agree": 0, "disagree": 2}, "on_each_pair's_order": {"agree": 0, "disagree": 0, "too_close_to_tell": 1}}, "HSE06-D3(BJ) against r²SCAN+rVV10": {"on_each_member's_sign": {"agree": 0, "disagree": 0, "too_close_to_tell": 2}, "on_each_pair's_order": {"agree": 0, "disagree": 0, "too_close_to_tell": 1}, "mean_difference": 0.07, "mean_absolute_difference_as_percent_of_the_mean_size": 77.8, "mean_absolute_difference_in_changes_between_members_as_percent_of_their_mean_size": null}, "rev-vdW-DF2 against r²SCAN+rVV10": {"on_each_member's_sign": {"agree": 2, "disagree": 0}, "on_each_pair's_order": {"agree": 0, "disagree": 0, "too_close_to_tell": 1}, "mean_difference": -0.005, "mean_absolute_difference_as_percent_of_the_mean_size": 16.7, "mean_absolute_difference_in_changes_between_members_as_percent_of_their_mean_size": null}, "ωB97M-V against r²SCAN+rVV10": {"on_each_member's_sign": {"agree": 0, "disagree": 2}, "on_each_pair's_order": {"agree": 0, "disagree": 0, "too_close_to_tell": 1}, "mean_difference": 0.155, "mean_absolute_difference_as_percent_of_the_mean_size": 172.2, "mean_absolute_difference_in_changes_between_members_as_percent_of_their_mean_size": null}, "RPBE against r²SCAN+rVV10": {"on_each_member's_sign": {"agree": 0, "disagree": 2}, "on_each_pair's_order": {"agree": 0, "disagree": 0, "too_close_to_tell": 1}, "mean_difference": 0.16, "mean_absolute_difference_as_percent_of_the_mean_size": 177.8, "mean_absolute_difference_in_changes_between_members_as_percent_of_their_mean_size": null}}}, {"quantity": "the reaction energy, in eV", "methods_and_checks": ["Plane-wave PAW DFT on slabs in the DFT code, with no zero-point terms. A learned potential proposed the structures, r²SCAN+rVV10 converged them, and any other method is a single point on those. This sort of step hasn't been checked against measurements. Where 17 of our saddles' energies from the gas were set against experiments, mostly for small molecules on silicon and metals, r²SCAN+rVV10 was off by 0.38 eV on average (70% of their mean size), and too low in 16. On the same structures the error was 0.30 eV (55%) in rev-vdW-DF2, 0.28 eV (51%) in RPBE. RPBE has no dispersion term, so can put a state that dispersion binds, as it does a large adsorbed molecule, far too high. The methods' agreement is therefore also counted without it."], "members": [{"member": "AlMe₂(OiPr) monomer", "note": "Its radical was aimed by rule, with no wider search.", "r²SCAN+rVV10": -0.21, "HSE06-D3(BJ)": -0.01, "rev-vdW-DF2": -0.21, "RPBE": -0.17, "ωB97M-V": -0.06}, {"member": "AlMe₃ monomer", "note": "Its radical was aimed by rule, with no wider search.", "r²SCAN+rVV10": -0.27, "HSE06-D3(BJ)": -0.08, "rev-vdW-DF2": -0.29, "RPBE": -0.25, "ωB97M-V": -0.11}], "agreement": {"margin": 0.03, "all methods but RPBE": {"on_each_member's_sign": {"agree": 1, "disagree": 0, "too_close_to_tell": 1}, "on_each_pair's_order": {"agree": 1, "disagree": 0}}, "all methods": {"on_each_member's_sign": {"agree": 1, "disagree": 0, "too_close_to_tell": 1}, "on_each_pair's_order": {"agree": 1, "disagree": 0}}, "HSE06-D3(BJ) against r²SCAN+rVV10": {"on_each_member's_sign": {"agree": 1, "disagree": 0, "too_close_to_tell": 1}, "on_each_pair's_order": {"agree": 1, "disagree": 0}, "mean_difference": 0.195, "mean_absolute_difference_as_percent_of_the_mean_size": 81.2, "mean_absolute_difference_in_changes_between_members_as_percent_of_their_mean_size": 16.7}, "rev-vdW-DF2 against r²SCAN+rVV10": {"on_each_member's_sign": {"agree": 2, "disagree": 0}, "on_each_pair's_order": {"agree": 1, "disagree": 0}, "mean_difference": -0.01, "mean_absolute_difference_as_percent_of_the_mean_size": 4.2, "mean_absolute_difference_in_changes_between_members_as_percent_of_their_mean_size": 33.3}, "ωB97M-V against r²SCAN+rVV10": {"on_each_member's_sign": {"agree": 2, "disagree": 0}, "on_each_pair's_order": {"agree": 1, "disagree": 0}, "mean_difference": 0.155, "mean_absolute_difference_as_percent_of_the_mean_size": 64.6, "mean_absolute_difference_in_changes_between_members_as_percent_of_their_mean_size": 16.7}, "RPBE against r²SCAN+rVV10": {"on_each_member's_sign": {"agree": 2, "disagree": 0}, "on_each_pair's_order": {"agree": 1, "disagree": 0}, "mean_difference": 0.03, "mean_absolute_difference_as_percent_of_the_mean_size": 12.5, "mean_absolute_difference_in_changes_between_members_as_percent_of_their_mean_size": 33.3}}}]}